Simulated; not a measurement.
{"formula": "La3Ag3Bi4", "space_group": "I-43d", "property": "orbital make-up of the electronic states", "method": {"name": "r²SCAN+rVV10, with Löwdin's projections of the states", "program": "our DFT code", "known_error": "In our tests on 61 crystals, our DFT code and VASP agreed within 0.05 eV on a centre and 1 point on a share nine times in ten, but another choice of orbitals often changes a share by 10 to 60% of itself, and typically moves a centre by 0.1 eV, or by 0.3 for an early metal's d and 0.7 for a metal's p."}, "notes": ["Our DFT code projects the states on free atoms' orbitals, made orthogonal by Löwdin's method, and our own script averages over energy, so counts and shares are approximate.", "A shell's centre is the mean energy of the middle 80% of its filled states, over all its element's atoms, and its marks are the means around their 10% and 90% points. Its count includes its share of the bonds, so a formally empty shell has one too.", "Energies are from the valence-band top, and states are counted down to −12 eV, or −17 for La 5d, Bi 6s and Bi 6p. A shell may have gaps between its marks, so its centre is a mean and needn't be a level. Weight in a distant band can pull a mark far out, and the centre too.", "The shares of the highest filled and the lowest empty state are means over any states that are degenerate with them. Those within 0.3 eV can differ, since a flatter band nearby can outweigh that state.", "The rest of the states lies in shells that aren't named, such as most elements' outer s, or in no orbital, as between the atoms. Most metals' empty p shells aren't projected on, so their neighbours' counts and shares take in part of that weight.", "The d shell of La is wide enough to take in part of the neighbours' states, so its weight in the filled states can be too high.", "The f shell of La is empty in the free atom, so its count is mixed in from other states, and its weight in the filled states depends much on the projection.", "r²SCAN puts the empty f levels of La too low, so their share of the lowest empty states can be too high.", "These states are calculated without spin–orbit coupling, which would split Bi 6p, and could mix or swap the make-up of the band edges.", "The remaining notes are on the crystal's structure and ground state.", "The ground state's band edges weren't searched for again with spin–orbit coupling, so its gap with that may be too wide. The ground state's two gaps alone don't show whether spin–orbit coupling has inverted the bands.", "With spin–orbit coupling a gap in r²SCAN+rVV10 is usually too narrow, unless the bands are inverted, so it needn't be nearer the real one than the gap without."], "caution": "The crystal's structure or ground state is in some doubt; see the notes after the results.", "structure": {"cell": {"a": 10.351}, "sites": [["La", "12a", 0.375, 0, 0.25], ["Ag", "12b", 0.875, 0, 0.25], ["Bi", "16c", 0.085, 0.085, 0.085]], "relaxed_in": "r²SCAN+rVV10", "starting_structure": "a calculated one from the Alexandria database"}, "values": {"filled_shells": {"La 5d": {"electrons_per_atom": 2.1, "centre_eV": -2.1, "lower_mark_eV": null, "upper_mark_eV": -0.5}, "La 4f": {"electrons_per_atom": 0.2, "centre_eV": -1.36, "lower_mark_eV": -5.0, "upper_mark_eV": -0.2}, "Ag 4d": {"electrons_per_atom": 9.7, "centre_eV": -5.2, "lower_mark_eV": -5.5, "upper_mark_eV": -4.5}, "Bi 6s": {"electrons_per_atom": 1.7, "centre_eV": -10.69, "lower_mark_eV": -11.2, "upper_mark_eV": -7.3}, "Bi 6p": {"electrons_per_atom": 3.7, "centre_eV": -2.04, "lower_mark_eV": -4.8, "upper_mark_eV": -0.5}}, "shares_within_0.3_eV_of_the_valence_band_top_percent": {"Bi 6p": 58, "La 5d": 25, "La 4f": 7, "Ag 4d": 3, "Bi 6s": 1, "the rest": 6}, "shares_within_0.3_eV_of_the_conduction_band_bottom_percent": {"La 5d": 53, "Bi 6p": 18, "La 4f": 10, "Ag 4d": 4, "Bi 6s": 2, "the rest": 13}, "shares_of_the_highest_filled_state_percent": {"Bi 6p": 60, "La 5d": 23, "La 4f": 9, "Ag 4d": 2, "Bi 6s": 1, "the rest": 6}, "shares_of_the_lowest_empty_state_percent": {"La 5d": 59, "Bi 6p": 16, "La 4f": 6, "Ag 4d": 6, "the rest": 13}}, "ground_state": {"method": "r²SCAN+rVV10", "program": "our DFT code", "energy_above_hull_meV_per_atom": 38, "magnetic_order": "none"}, "notes_on_the_results": {"notes": ["Part of La 5d lies far down, among the s bands, which pull its lower mark down to −7.4 eV, so that isn't given as a value.", "The remaining notes are on the crystal's structure and ground state.", "At its size, the gap in r²SCAN+rVV10 is typically 20 to 40% too narrow, by our tests, and can be under half the real one."]}, "run_times": {"this_property": ["Our DFT code, r²SCAN+rVV10 single point with density of states (20 atoms, 4×4×4 k-mesh, 8×8×8 k-mesh for the density of states): 62 s on 16 vCPUs (AMD EPYC)."]}}